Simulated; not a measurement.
{"formula": "MoC", "space_group": "P6_3/mmc", "property": "the elastic constants, and the bulk, shear and Young's moduli", "method": {"name": "small strains, starting from the crystal as relaxed in rev-vdW-DF2", "program": "VASP 6.6.1", "run_in": "rev-vdW-DF2", "as_run": ["VASP strained the relaxed crystal, in rev-vdW-DF2."], "in_general": "The cell is strained slightly along each independent direction, its atoms are relaxed, and the elastic constants are read from the stresses, in the ground state's own method and magnetic order. The moduli are Hill's means for a dense polycrystal at 0 K. They say how a perfect crystal gives at first, and nothing of when it yields or breaks. Our DFT code, VASP or ABINIT gives the forces and stresses, and our own scripts fit the constants to them. Outside our DFT code they also relax the atoms, and they correct VASP's stress for its cutoff."}, "notes": ["VASP strained the relaxed crystal, in rev-vdW-DF2."], "structure": {"cell": {"a": 3.004, "c": 10.678}, "sites": [["Mo", "4f", "1/3", "2/3", 0.6201], ["C", "2a", 0, 0, 0], ["C", "2c", "1/3", "2/3", 0.25]], "relaxed_in": "rev-vdW-DF2", "starting_structure": "a calculated one from the Materials Project"}, "values": {"bulk_modulus_in_GPa": 342, "shear_modulus_in_GPa": 141, "Young's_modulus_in_GPa": 371}, "notes_on_the_results": {"notes": ["Elastic constants in GPa (atoms relaxed under strains of about 2%, x along a and y in the plane of a and b): C₁₁ = 520, C₁₂ = 164, C₁₃ = 316, C₃₃ = 482, C₄₄ = 172.", "A polycrystal, by Hill's mean: bulk modulus 342 GPa, shear modulus 141 GPa, Young's modulus 371 GPa, Poisson's ratio 0.32."]}, "run_times": {"this_calculation": ["The learned potential PET-OMat, finite-difference Hessian to precondition DFT's relaxation, 4 runs (8 atoms): 9 to 10 s each on 4 vCPUs (AMD EPYC), summing to 37 s.", "VASP, rev-vdW-DF2 relaxation in a fixed cell for the elastic constants, 4 runs (8 atoms, 3,388 k-points): from 6.4 min (3 steps) to 31 min (4 steps) on 16 vCPUs, summing to 65 min.", "Together these used 17 vCPU-hours."]}}